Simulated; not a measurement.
{"material": "amorphous SiO₂/largely crystalline HfO₂ with an oxide layer of 75% La and 25% Zr", "family": "dipole layers between amorphous silica and largely crystalline hafnia", "design": {"dopant": "La", "codopant": "Zr", "share": 25}, "added_cations_1e14_per_cm2": {"La": 5.44, "Zr": 1.81}, "method": "Learned potentials made this structure. NEP89 quenched the two films, and PET-MAD relaxed them, and then, with every mass set to 25 u, melted the middle of the stack at 5000 K, held it at 3200 K for 4.5 ps, cooled it to 1400 K in 9 ps and then to 100 K, and relaxed it. r²SCAN at 500 eV (PAW, Γ point, dipole correction) then relaxed it for up to 12 steps, towards 0.12 eV/Å. Atoms tagged 0 stayed where the potentials put them, and those tagged 2 moved as one body. The undoped stacks' and crystalline oxides' values were calculated beforehand in the DFT code, with the same PAW files. A threshold shift is the vacuum step of a blank, which is the same stack with a layer of HfO₂, less this stack's.", "check_against_measurements": "This method missed its check: for six elements, differences between mean shifts were 0.32 V off, where 0.25 was allowed and predicting no change gives 0.44. That supports a large change's direction, and not its size. The other quantities are unchecked. No measured shift was compared for Zr.", "limits": "There is no silicon channel, gate metal or fixed charge, and the layer was put at the interface by hand. The potentials have no explicit long-range electrostatics. PET-MAD's energies favour large dipoles more than r²SCAN's do, so it probably exaggerates differences between layers. The slab's free faces can set its gap. The melt's height is fixed by an assumed volume for each oxide, which the added thickness mostly repeats.", "note": "This is one small glass. Its step scatters from glass to glass by 0.6 to 1.2 V, depending on the layer, so only the mean of many is a prediction. A state's shares are as the DFT code divides it among the atoms, and another division would give other shares.", "zero_of_the_shifts": "The blank only adds HfO₂ to HfO₂, which should shift nothing, yet its vacuum step lies 0.26 ± 0.05 V from that of the stack with no layer, for an unknown cause. So the zero of these shifts is unsure by about that much, and those from the blank were mostly more negative than the measured ones.", "threshold_shift_of_all_cells_V": {"mean": -0.582, "standard_error": 0.071, "cells": 128, "mean_from_the_stack_with_no_layer": -0.317}, "r2SCAN": {"vacuum_step_hafnia_less_silica_eV": -1.176, "slab_gap_eV": 4.215, "highest_filled_state_shares": {"Si": 0.0, "O": 0.88, "Hf": 0.05, "La": 0.07, "Zr": 0.0}, "lowest_empty_state_shares": {"Si": 0.0, "O": 0.39, "Hf": 0.61, "La": 0.0, "Zr": 0.0}, "threshold_shift_V": -0.229, "largest_force_left_eV_per_angstrom": 1.595, "dopants": {"La": {"effective_coordination_number": 5.29, "oxygen_bond_angstrom": 2.423, "share_of_its_oxygens_on_Si": 0.5, "share_of_its_oxygens_on_Hf": 0.47}, "Zr": {"effective_coordination_number": 5.2, "oxygen_bond_angstrom": 2.077, "share_of_its_oxygens_on_Si": 0.4, "share_of_its_oxygens_on_Hf": 0.5}}, "Si_O_Si_bridges": 42, "oxygens_on_one_Si": 12, "O_O_bonds": 0}, "structure_from_the_learned_potentials": {"cell_angstrom": [10.5, 10.5, 29.0], "elements": "Si O Si O O Si Si O Si O O O O Si O Si O O O O Si O Si O O Si Si Si O O O O Si O O Si O O O Si O O O Si O Si O O O O O O O Si Si O O O O O O O Si Si Si O Si O O Si O O O Hf O O O Hf Hf O Hf O O O O O O O O O O Hf O O O Hf O O O Hf O O O O O Hf O O O Hf O Hf O Hf Hf O Hf O O O O O Hf Hf O Hf Hf O O O Hf O Hf Hf O O Hf O O O Hf O Hf Hf O O O O La O O La O La La O O O O O Zr O Zr La La", "tags": "000011000110111111111010000111101010110101001101010011001110000000001100122111212212122122211111112122112221221221221211122211112212211221222111111111111111111111111", "positions_angstrom": [[4.75, 7.036, 8.566], [2.42, 5.132, 5.82], [0.911, 1.338, 6.085], [9.968, 1.146, 5.316], [9.794, 2.117, 14.046], [8.474, 4.701, 9.544], [4.015, 5.354, 6.198], [6.361, 6.863, 8.776], [9.177, 10.267, 5.749], [10.227, 8.519, 9.67], [5.429, 2.041, 11.257], [8.077, 5.046, 7.919], [8.999, 9.576, 11.636], [4.158, 1.106, 10.778], [7.47, 3.593, 10.202], [10.322, 9.863, 10.697], [2.096, 4.414, 10.46], [6.53, 9.626, 11.789], [4.446, 0.883, 9.198], [2.214, 8.54, 9.525], [1.118, 4.644, 9.214], [4.184, 5.686, 7.807], [3.251, 8.56, 10.813], [8.884, 2.545, 8.031], [4.571, 6.675, 5.41], [6.017, 2.934, 6.173], [1.333, 4.062, 6.414], [6.995, 2.18, 10.82], [2.827, 7.996, 12.253], [5.712, 4.421, 13.364], [3.802, 10.083, 11.264], [9.097, 10.41, 7.389], [10.13, 3.488, 13.301], [2.568, 8.235, 5.429], [2.885, 2.015, 11.149], [8.727, 3.839, 7.058], [1.046, 10.121, 11.647], [7.1, 1.088, 9.582], [7.56, 3.459, 5.968], [9.112, 5.83, 12.18], [10.188, 4.301, 6.421], [4.097, 2.004, 13.731], [1.618, 2.688, 5.579], [0.97, 7.788, 8.782], [1.067, 6.216, 8.89], [7.771, 10.437, 12.378], [4.386, 8.223, 7.506], [8.181, 6.683, 13.184], [6.209, 0.022, 7.425], [9.889, 0.664, 9.787], [0.701, 8.116, 7.247], [10.209, 9.089, 5.229], [10.067, 4.249, 9.547], [2.289, 3.406, 11.699], [6.171, 10.5, 5.795], [0.667, 1.459, 7.685], [8.428, 5.982, 10.589], [0.783, 8.468, 14.396], [4.418, 7.609, 10.102], [5.818, 1.536, 5.334], [7.659, 10.104, 5.219], [1.819, 3.884, 7.935], [4.148, 8.184, 5.883], [5.887, 1.155, 8.535], [1.2, 8.951, 5.943], [4.926, 4.071, 5.781], [9.696, 1.158, 8.275], [5.078, 9.391, 5.294], [8.946, 4.194, 12.41], [4.392, 3.633, 13.784], [1.77, 10.483, 5.955], [5.759, 2.565, 7.744], [9.641, 7.495, 19.594], [4.358, 2.29, 23.356], [0.358, 9.294, 21.768], [9.754, 4.711, 18.474], [1.452, 0.551, 20.031], [5.45, 9.397, 19.659], [7.024, 7.54, 22.254], [8.044, 10.412, 13.959], [4.36, 5.789, 23.355], [3.215, 0.541, 23.778], [9.132, 2.215, 18.955], [5.657, 7.538, 23.726], [6.946, 4.047, 20.102], [0.36, 5.792, 21.768], [5.608, 9.292, 21.77], [6.578, 5.208, 17.759], [0.405, 4.04, 23.723], [8.134, 2.29, 21.965], [8.136, 5.79, 21.963], [10.405, 5.017, 16.426], [1.423, 9.31, 17.95], [6.75, 2.148, 18.086], [4.38, 3.979, 19.569], [5.594, 5.667, 19.503], [6.55, 2.384, 15.198], [4.132, 0.586, 19.716], [8.464, 4.04, 23.776], [0.339, 5.967, 19.671], [5.605, 2.291, 21.769], [3.216, 7.541, 23.777], [4.051, 9.1, 18.167], [6.254, 7.543, 20.047], [0.355, 2.289, 21.765], [9.61, 2.289, 23.353], [3.214, 4.041, 23.781], [9.3, 10.259, 19.593], [5.656, 4.039, 23.726], [9.612, 9.289, 23.356], [6.693, 0.51, 20.129], [9.609, 5.789, 23.353], [0.408, 0.541, 23.725], [7.957, 3.808, 18.274], [1.773, 4.04, 22.252], [2.886, 9.291, 21.966], [5.359, 8.662, 16.385], [5.608, 5.79, 21.768], [6.571, 9.499, 17.956], [1.231, 6.171, 17.865], [1.738, 7.524, 20.109], [8.466, 0.542, 23.78], [4.36, 9.29, 23.355], [7.023, 0.54, 22.255], [9.257, 6.473, 16.063], [2.642, 7.638, 17.668], [0.319, 9.098, 19.678], [2.895, 0.476, 16.026], [2.883, 2.291, 21.967], [2.887, 5.789, 21.966], [5.316, 2.225, 19.571], [5.656, 0.542, 23.727], [1.772, 0.54, 22.251], [2.722, 0.536, 18.066], [1.838, 5.133, 15.775], [8.135, 9.291, 21.972], [1.775, 7.54, 22.252], [4.043, 6.364, 18.383], [8.466, 7.537, 23.78], [0.407, 7.542, 23.724], [7.022, 4.04, 22.252], [1.36, 4.071, 20.121], [7.995, 0.48, 18.412], [0.468, 2.321, 19.632], [4.274, 3.835, 15.426], [3.161, 4.238, 12.812], [0.134, 6.283, 12.124], [7.884, 1.532, 11.986], [2.178, 10.009, 13.645], [8.767, 0.216, 16.571], [0.88, 3.077, 12.362], [7.341, 8.165, 10.227], [3.529, 7.814, 15.908], [6.972, 5.204, 15.087], [3.11, 4.202, 17.48], [5.459, 10.234, 15.316], [4.229, 2.015, 17.65], [1.553, 2.234, 17.963], [6.65, 7.483, 15.549], [10.417, 4.646, 14.371], [8.308, 1.611, 15.241], [8.729, 3.586, 16.311], [4.689, 1.553, 15.643], [8.958, 8.37, 14.901], [1.771, 6.365, 13.744]]}, "structure_after_r2SCAN": {"cell_angstrom": [10.5, 10.5, 29.0], "elements": "Si O Si O O Si Si O Si O O O O Si O Si O O O O Si O Si O O Si Si Si O O O O Si O O Si O O O Si O O O Si O Si O O O O O O O Si Si O O O O O O O Si Si Si O Si O O Si O O O Hf O O O Hf Hf O Hf O O O O O O O O O O Hf O O O Hf O O O Hf O O O O O Hf O O O Hf O Hf O Hf Hf O Hf O O O O O Hf Hf O Hf Hf O O O Hf O Hf Hf O O Hf O O O Hf O Hf Hf O O O O La O O La O La La O O O O O Zr O Zr La La", "tags": "000011000110111111111010000111101010110101001101010011001110000000001100122111212212122122211111112122112221221221221211122211112212211221222111111111111111111111111", "positions_angstrom": [[4.75, 7.036, 8.566], [2.42, 5.132, 5.82], [0.911, 1.338, 6.085], [9.968, 1.146, 5.316], [9.574, 1.865, 13.956], [8.504, 4.629, 9.512], [4.015, 5.354, 6.198], [6.361, 6.863, 8.776], [9.177, 10.267, 5.749], [10.219, 8.445, 9.632], [5.303, 2.122, 11.201], [8.077, 5.046, 7.919], [8.62, 9.486, 11.289], [4.069, 1.121, 10.722], [7.496, 3.568, 10.269], [10.109, 9.767, 10.619], [2.044, 4.363, 10.518], [6.225, 9.63, 11.978], [4.416, 0.9, 9.158], [2.213, 8.585, 9.475], [1.141, 4.642, 9.217], [4.184, 5.686, 7.807], [3.203, 8.572, 10.766], [8.884, 2.545, 8.031], [4.571, 6.675, 5.41], [6.017, 2.934, 6.173], [1.333, 4.062, 6.414], [6.904, 2.171, 10.838], [2.82, 8.001, 12.209], [5.212, 4.341, 13.657], [3.702, 10.093, 11.19], [9.097, 10.41, 7.389], [10.059, 3.264, 13.355], [2.568, 8.235, 5.429], [2.715, 1.908, 11.095], [8.727, 3.839, 7.058], [0.717, 9.95, 11.735], [7.056, 1.095, 9.618], [7.56, 3.459, 5.968], [9.041, 5.776, 12.224], [10.188, 4.301, 6.421], [4.025, 1.653, 13.739], [1.618, 2.688, 5.579], [0.97, 7.788, 8.782], [1.145, 6.22, 8.93], [7.611, 10.345, 12.307], [4.386, 8.223, 7.506], [7.997, 6.812, 12.911], [6.209, 0.022, 7.425], [9.877, 0.66, 9.78], [0.701, 8.116, 7.247], [10.209, 9.089, 5.229], [10.095, 4.214, 9.499], [2.014, 3.235, 11.672], [6.171, 10.5, 5.795], [0.667, 1.459, 7.685], [8.503, 5.852, 10.587], [0.801, 8.361, 14.391], [4.362, 7.558, 10.113], [5.818, 1.536, 5.334], [7.659, 10.104, 5.219], [1.819, 3.884, 7.935], [4.148, 8.184, 5.883], [5.887, 1.155, 8.535], [1.2, 8.951, 5.943], [4.926, 4.071, 5.781], [9.696, 1.158, 8.275], [5.078, 9.391, 5.294], [8.8, 4.25, 12.862], [4.022, 3.302, 13.947], [1.77, 10.483, 5.955], [5.759, 2.565, 7.744], [9.653, 7.014, 19.408], [4.37, 1.56, 23.266], [0.369, 8.564, 21.677], [9.461, 4.498, 18.289], [1.678, -0.241, 20.007], [5.624, 8.701, 19.517], [7.036, 6.81, 22.163], [8.114, 10.165, 13.81], [4.372, 5.059, 23.264], [3.226, -0.189, 23.687], [9.133, 1.806, 18.823], [5.669, 6.809, 23.635], [6.901, 3.347, 19.956], [0.372, 5.062, 21.677], [5.62, 8.563, 21.679], [6.495, 4.641, 17.629], [0.417, 3.31, 23.632], [8.146, 1.56, 21.874], [8.148, 5.061, 21.872], [10.416, 4.755, 16.345], [1.601, 8.547, 17.834], [6.77, 1.5, 17.907], [4.34, 3.31, 19.577], [5.547, 5.004, 19.399], [6.458, 2.365, 15.127], [4.312, -0.143, 19.602], [8.476, 3.31, 23.685], [0.197, 5.343, 19.633], [5.617, 1.562, 21.678], [3.228, 6.811, 23.686], [4.251, 8.397, 18.014], [6.304, 6.819, 19.955], [0.366, 1.559, 21.674], [9.621, 1.559, 23.262], [3.225, 3.311, 23.69], [9.706, 9.974, 19.368], [5.667, 3.309, 23.634], [9.624, 8.559, 23.265], [6.85, -0.145, 20.037], [9.621, 5.059, 23.262], [0.42, -0.189, 23.634], [7.923, 3.27, 18.075], [1.785, 3.311, 22.161], [2.898, 8.561, 21.875], [5.443, 8.444, 16.221], [5.62, 5.06, 21.678], [6.806, 8.892, 17.891], [1.298, 5.35, 17.98], [1.672, 6.814, 20.092], [8.478, -0.188, 23.689], [4.372, 8.561, 23.264], [7.035, -0.19, 22.164], [9.295, 6.111, 15.734], [2.768, 6.887, 17.317], [0.482, 8.443, 19.566], [3.24, -0.208, 15.992], [2.895, 1.561, 21.876], [2.899, 5.059, 21.875], [5.399, 1.591, 19.483], [5.668, -0.188, 23.636], [1.784, -0.19, 22.16], [2.883, -0.209, 18.031], [1.878, 5.536, 15.792], [8.147, 8.561, 21.881], [1.786, 6.81, 22.161], [4.0, 5.642, 18.28], [8.478, 6.808, 23.689], [0.419, 6.812, 23.633], [7.034, 3.31, 22.161], [1.216, 3.289, 19.933], [8.122, -0.033, 18.318], [0.414, 1.392, 19.547], [3.732, 3.275, 15.571], [2.799, 3.855, 12.946], [0.077, 6.118, 12.314], [7.687, 1.474, 12.058], [2.094, 9.965, 13.556], [8.838, -0.139, 16.446], [0.506, 2.906, 12.103], [6.805, 7.795, 10.788], [3.77, 7.438, 15.642], [6.913, 4.924, 15.062], [2.838, 3.499, 17.793], [5.966, 10.172, 15.474], [4.21, 1.484, 17.705], [1.54, 1.341, 17.906], [6.739, 7.222, 15.5], [10.88, 4.085, 14.469], [8.12, 1.278, 15.178], [8.736, 3.244, 16.154], [4.74, 1.253, 15.685], [8.993, 8.229, 14.891], [1.929, 6.315, 13.658]]}, "run_times": ["melt and quench of 2 cells with the learned potential PET-MAD, 64 runs (165 atoms): 2,070 to 5,464 s each on 4 vCPUs (AMD EPYC, Intel Xeon).", "r²SCAN relaxation, 128 runs (165 atoms): 116 to 907 s each on 16 vCPUs (AMD EPYC, Intel Xeon).", "HSE06 single point, 4 runs (165 atoms): 551 to 879 s each on 16 vCPUs (AMD EPYC, Intel Xeon)."]}